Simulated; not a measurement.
{"subject": "A step of wet etching: the B–N bond of B(OH)₂–NHBH₂, attacked in water by HF with H₃O⁺, with 3 further water molecules", "context": "The cluster is a free molecule that stands for one site of boron nitride, with no lattice to hold it. The etchant is met in acidified HF. Clusters and etchants are crossed systematically, so this needn't be a workable etch, and one step's rate isn't a film's etch rate.", "cluster_smiles": "B[NH:2][B:1](O)O", "etchant_smiles": "[FH:3].[OH3+]", "numbered_atoms": "1 is the centre, 2 leaves it, and 3 or an atom like it attacks. Protons on N, O, S and halogens are free to move, so the names are of the starting forms.", "total_charge": 1, "method": {"search": "A learned potential (OrbMol-v2), with a correction for the solvent that we fitted to DFT, searched at random for the complexes, intermediates and saddles, with protons passing directly or by way of the other molecules. It kept only paths on which the named etchant breaks the named bond, though a water may bind the centre too, and which leave the cluster's other bonds whole. So an attack by another of the molecules, on another bond or on a capping group may be faster. Most of that search ran on a quicker network that we taught to copy the potential, which then refined the lowest. All structures are closed shells, so no path by way of radicals, or of the solid's own electrons and holes, was searched.", "structures_and_vibrations": "B3LYP-D4 in PySCF, in a C-PCM continuum of water with SMD's radii (but at least 2 Å for metals), then converged the lowest candidates, followed each saddle downhill to both its ends by relaxations in short steps, and gave the vibrations, by differences of its forces. Its basis is def2-SVP on H to F, and def2-TZVP on heavier atoms without the main groups' f functions, with diffuse functions on N, chalcogens and halogens. Every structure, vibration and energy here is from DFT or beyond. ", "energies": "Final energies are single points by PySCF, in the def2-TZVPD basis with density fitting, in SMD's continuum of water at 25 °C, with SMD18's radii for Br and I and at least 2 Å for each metal. Elements past Kr have def2's scalar-relativistic core potentials, and there is no other relativity, no spin–orbit coupling and no counterpoise correction. The second continuum is C-PCM, with 1.2 times the van der Waals radii (1.32 Å for H, and at least 2.4 Å for metals) and no surface tensions. The values in a vacuum are on the same structures. There most ions with two or more negative charges don't bind their last electrons, which only the basis holds in. CCSD(T) is a composite estimate of its basis limit in a vacuum, with ωB97M-V's solvation energy added: Hartree–Fock in quadruple zeta, MP2's correlation extrapolated from triple and quadruple zeta (both by PySCF), and Psi4's DLPNO-CCSD(T) less its local MP2 in triple zeta, with its normal cut-offs, but for a tight one on pairs and looser ones on triples. The bases are jun-cc-pV(n+d)Z for H, B to F and Al to Cl, cc-pwCVnZ for the d block, and aug-cc-pwCVnZ less its highest diffuse shell for the heavier p block, with core potentials from Cu on. The d block's outer cores and the heavier p block's d shells are correlated, and other cores are frozen. On 14 small reactions of ours, the local approximation was 0.014 eV (0.6% of their mean size) from canonical CCSD(T) on average, and at most 0.04 eV (3%), and bound every complex a little too weakly.", "charges_and_bond_orders": "Charges, Wiberg's bond orders (both in intrinsic atomic orbitals) and frontier levels are ωB97M-V's in SMD. Atoms are numbered by their lines in that point's own structure, and angles are in degrees.", "free_energies": "A free energy adds to each method's energy the zero-point and thermal terms of a rigid rotor and harmonic oscillator, with Grimme's free-rotor entropy for soft modes, at 1 mol/L. Each state is the lowest arrangement that was found for it, with no symmetry number or entropy of conformers, so values are for one bond. Changes of conformer and of hydrogen bonds, the moves of protons away from an intermediate's centre or within the reactants' and products' complexes, and a metal's uptake of water are all taken to be fast.", "barriers_and_rates": "The barrier is the largest rise in free energy along the path, from the separate reactants, their complex, or any intermediate that is reached before that rise's top. B3LYP-D4, with estimated thermal terms, judges which minima off the path are so reached. But where such a minimum seemed deep enough to raise the barrier, and its way in lay within about 30 kJ/mol of that top, ωB97M-V at 25 °C settles it for all methods. Every method's barrier is along the path that is lowest by ωB97M-V, which needn't be its own lowest. Rates are Eyring's, with no tunnelling or recrossing. The continuum is that of pure water at 25 °C at every temperature, which is a rough stand-in for a hot or concentrated bath, and its own entropy is counted in the energy. Bringing molecules together costs a gas's entropy here, so a barrier from the separate reactants probably grows too fast with temperature, by roughly 15 kJ/mol in 100 K, and these rates give no reliable activation energy."}, "known_errors": "These calculations missed their check against measurements, in every method. On 31 measured rates of molecules in water, ωB97M-V's barriers are 13 kJ/mol (17%) off on average, which is over a hundredfold in rate. It orders 49 of 53 clearly different pairs of molecules' rates rightly, but its differences are about as far off as the measured ones are large. Against 19 etch rates of Si, Ge and their compounds, each taken as one site's barrier, it's 27 kJ/mol (30%) off, and orders only 16 of 21 clear pairs rightly, so it doesn't predict selectivities. Its 22 activation energies are 30 kJ/mol (51%) too low on average. No molecule tested an oxidation, fluoride's attack on Si, or any bond of Si or Ge but Si–O, and nothing tested HfO₂, ZrO₂, a low-k film or any III–V compound but AlN. In our own tests, three new searches in place of the one, with an earlier and less thorough way of following them up, moved 102 barriers by 4 kJ/mol (6%) on average, 13 of them by over 10, and by at most 26. Converging and vibrating the structures again in a triple-zeta basis on every atom moved 21 smaller cases' barriers by 1.2 kJ/mol (1.4%) on average, and by at most 4. The forces leave out the grid's response. Adding it, on a finer grid, moved 34 structures' free energies by 0.3 kJ/mol on average (0.4% of a typical barrier), and by at most 3.", "separate_reactants": {"about": "The zero of every level is the cluster alone at 1 mol/L, and the etchant together with its waters at 1 mol/L, each in the continuum. That leaves out the coming together of HF and H₃O⁺ from a dilute bath, whose free energy is +21 kJ/mol by ωB97M-V at 1 mol/L, from three waters round each.", "cluster": {"centre": "B3", "centre's_charge": 0.95, "centre's_neighbours": [{"atoms": "B3–N2", "group": "NH(B), which leaves", "length_ang": 1.45, "bond_order": 0.92, "charge": -0.84, "hydrogen_bonds_accepted": 0}, {"atoms": "B3–O4", "group": "OH", "length_ang": 1.37, "bond_order": 1.01, "charge": -0.74, "hydrogen_bonds_accepted": 0, "angle_from_the_leaving_atom": 123}, {"atoms": "B3–O5", "group": "OH", "length_ang": 1.371, "bond_order": 1.02, "charge": -0.73, "hydrogen_bonds_accepted": 0, "angle_from_the_leaving_atom": 118}], "highest_filled_eV": -11.04, "lowest_empty_eV": 0.712}, "etchant_with_its_waters": {"molecules": "HF + H₃O⁺ + 3 H₂O", "highest_filled_eV": -12.274, "imaginary_modes_counted_as_real_per_cm": ["30i"]}}, "mechanism": "associative: the centre takes a new group, and the bond breaks afterwards", "lowest_path_found": [{"point": "the reactants' complex", "molecules": "B₂H₅NO₂ + HF + H₃O⁺ + 3 H₂O", "free_energy_at_25_C_kJ_per_mol": {"ωB97M-V": 22.8, "PBE0-D3(BJ)": 20.8, "r²SCAN-D4": 22.9, "LC-ωPBE-D3(BJ)": 25.4, "CCSD(T)": 21.7, "ωB97M-V in C-PCM": 21.6}, "energy_without_thermal_terms_by_ωB97M-V_kJ_per_mol": -35.6, "centre": "B3", "centre's_charge": 0.96, "centre's_neighbours": [{"atoms": "B3–N2", "group": "NH(B), which leaves", "length_ang": 1.443, "bond_order": 0.95, "charge": -0.84, "hydrogen_bonds_accepted": 0}, {"atoms": "B3–O4", "group": "OH", "length_ang": 1.377, "bond_order": 0.97, "charge": -0.68, "hydrogen_bonds_accepted": 1, "angle_from_the_leaving_atom": 122}, {"atoms": "B3–O5", "group": "OH", "length_ang": 1.371, "bond_order": 1.01, "charge": -0.69, "hydrogen_bonds_accepted": 1, "angle_from_the_leaving_atom": 123}]}, {"point": "saddle 1", "what": "Between the two ends of its descents, B3–F6 forms and H16 moves from F6 to O9.", "unstable_mode_per_cm": "385i", "that_mode_mostly_changes": ["F6–H16", "B3–F6", "O9–H16"], "free_energy_at_25_C_kJ_per_mol": {"ωB97M-V": 59.5, "PBE0-D3(BJ)": 62.6, "r²SCAN-D4": 56.9, "LC-ωPBE-D3(BJ)": 64.3, "CCSD(T)": 65.3, "ωB97M-V in C-PCM": 63.7}, "energy_without_thermal_terms_by_ωB97M-V_kJ_per_mol": 0.2, "centre": "B3", "centre's_charge": 0.9, "centre's_neighbours": [{"atoms": "B3–N2", "group": "NH(B), which leaves", "length_ang": 1.477, "bond_order": 0.87, "charge": -0.82, "hydrogen_bonds_accepted": 0}, {"atoms": "B3–O4", "group": "OH", "length_ang": 1.413, "bond_order": 0.88, "charge": -0.7, "hydrogen_bonds_accepted": 1, "angle_from_the_leaving_atom": 118}, {"atoms": "B3–O5", "group": "OH", "length_ang": 1.405, "bond_order": 0.92, "charge": -0.72, "hydrogen_bonds_accepted": 1, "angle_from_the_leaving_atom": 120}, {"atoms": "B3–F6", "group": "F", "length_ang": 1.852, "bond_order": 0.31, "charge": -0.53, "hydrogen_bonds_accepted": 1, "angle_from_the_leaving_atom": 101}], "other_changing_bonds": [{"atoms": "F6–H16", "length_ang": 1.189, "bond_order": 0.36}, {"atoms": "O9–H16", "length_ang": 1.161, "bond_order": 0.46}]}, {"point": "intermediate 1", "what": "an adduct", "molecules": "B₂H₅NO₂F⁻ + 2 H₃O⁺ + 2 H₂O", "free_energy_at_25_C_kJ_per_mol": {"ωB97M-V": 39.2, "PBE0-D3(BJ)": 39.2, "r²SCAN-D4": 32.6, "LC-ωPBE-D3(BJ)": 40.3, "CCSD(T)": 42.4, "ωB97M-V in C-PCM": 47.5}, "energy_without_thermal_terms_by_ωB97M-V_kJ_per_mol": -19.2, "centre": "B3", "centre's_charge": 0.91, "centre's_neighbours": [{"atoms": "B3–N2", "group": "NH(B), which leaves", "length_ang": 1.51, "bond_order": 0.81, "charge": -0.81, "hydrogen_bonds_accepted": 0}, {"atoms": "B3–O4", "group": "OH", "length_ang": 1.466, "bond_order": 0.78, "charge": -0.69, "hydrogen_bonds_accepted": 1, "angle_from_the_leaving_atom": 113}, {"atoms": "B3–O5", "group": "OH", "length_ang": 1.495, "bond_order": 0.72, "charge": -0.69, "hydrogen_bonds_accepted": 2, "angle_from_the_leaving_atom": 113}, {"atoms": "B3–F6", "group": "F", "length_ang": 1.456, "bond_order": 0.67, "charge": -0.5, "hydrogen_bonds_accepted": 1, "angle_from_the_leaving_atom": 110}]}, {"point": "saddle 2", "what": "Between the two ends of its descents, H17 moves from O7 to O5.", "unstable_mode_per_cm": "552i", "that_mode_mostly_changes": ["O5–H17", "O7–H17"], "free_energy_at_25_C_kJ_per_mol": {"ωB97M-V": 32.0, "PBE0-D3(BJ)": 31.9, "r²SCAN-D4": 25.7, "LC-ωPBE-D3(BJ)": 32.6, "CCSD(T)": 35.2, "ωB97M-V in C-PCM": 39.9}, "energy_without_thermal_terms_by_ωB97M-V_kJ_per_mol": -18.6, "note": "By ωB97M-V, with the thermal terms, it lies under a neighbouring minimum, and so is no barrier from that side.", "centre": "B3", "centre's_charge": 0.92, "centre's_neighbours": [{"atoms": "B3–N2", "group": "NH(B), which leaves", "length_ang": 1.505, "bond_order": 0.81, "charge": -0.82, "hydrogen_bonds_accepted": 0}, {"atoms": "B3–O4", "group": "OH", "length_ang": 1.454, "bond_order": 0.81, "charge": -0.69, "hydrogen_bonds_accepted": 1, "angle_from_the_leaving_atom": 114}, {"atoms": "B3–O5", "group": "OH", "length_ang": 1.524, "bond_order": 0.66, "charge": -0.64, "hydrogen_bonds_accepted": 2, "angle_from_the_leaving_atom": 112}, {"atoms": "B3–F6", "group": "F", "length_ang": 1.445, "bond_order": 0.69, "charge": -0.5, "hydrogen_bonds_accepted": 1, "angle_from_the_leaving_atom": 111}], "other_changing_bonds": [{"atoms": "O5–H17", "length_ang": 1.223, "bond_order": 0.4}, {"atoms": "O7–H17", "length_ang": 1.196, "bond_order": 0.43}]}, {"point": "intermediate 2", "what": "an adduct", "molecules": "B₂H₆NO₂F + H₃O⁺ + 3 H₂O", "free_energy_at_25_C_kJ_per_mol": {"ωB97M-V": 17.6, "PBE0-D3(BJ)": 20.6, "r²SCAN-D4": 20.2, "LC-ωPBE-D3(BJ)": 20.8, "CCSD(T)": 17.1, "ωB97M-V in C-PCM": 21.4}, "energy_without_thermal_terms_by_ωB97M-V_kJ_per_mol": -48.3, "centre": "B3", "centre's_charge": 0.95, "centre's_neighbours": [{"atoms": "B3–N2", "group": "NH(B), which leaves", "length_ang": 1.5, "bond_order": 0.82, "charge": -0.82, "hydrogen_bonds_accepted": 0}, {"atoms": "B3–O4", "group": "OH", "length_ang": 1.45, "bond_order": 0.8, "charge": -0.72, "hydrogen_bonds_accepted": 1, "angle_from_the_leaving_atom": 114}, {"atoms": "B3–O5", "group": "OH₂", "length_ang": 1.573, "bond_order": 0.58, "charge": -0.6, "hydrogen_bonds_accepted": 0, "angle_from_the_leaving_atom": 107}, {"atoms": "B3–F6", "group": "F", "length_ang": 1.414, "bond_order": 0.74, "charge": -0.51, "hydrogen_bonds_accepted": 0, "angle_from_the_leaving_atom": 113}]}, {"point": "saddle 3", "what": "Between the two ends of its descents, H23 moves from O9 to N2.", "unstable_mode_per_cm": "1005i", "that_mode_mostly_changes": ["O9–H23", "N2–H23"], "free_energy_at_25_C_kJ_per_mol": {"ωB97M-V": 52.7, "PBE0-D3(BJ)": 53.3, "r²SCAN-D4": 50.4, "LC-ωPBE-D3(BJ)": 51.8, "CCSD(T)": 51.6, "ωB97M-V in C-PCM": 58.0}, "energy_without_thermal_terms_by_ωB97M-V_kJ_per_mol": -3.8, "centre": "B3", "centre's_charge": 0.96, "centre's_neighbours": [{"atoms": "B3–N2", "group": "NH₂(B), which leaves", "length_ang": 1.574, "bond_order": 0.67, "charge": -0.83, "hydrogen_bonds_accepted": 0}, {"atoms": "B3–O4", "group": "OH₂", "length_ang": 1.525, "bond_order": 0.64, "charge": -0.6, "hydrogen_bonds_accepted": 0, "angle_from_the_leaving_atom": 109}, {"atoms": "B3–O5", "group": "OH", "length_ang": 1.417, "bond_order": 0.9, "charge": -0.79, "hydrogen_bonds_accepted": 0, "angle_from_the_leaving_atom": 114}, {"atoms": "B3–F6", "group": "F", "length_ang": 1.42, "bond_order": 0.73, "charge": -0.51, "hydrogen_bonds_accepted": 0, "angle_from_the_leaving_atom": 107}], "other_changing_bonds": [{"atoms": "N2–H23", "length_ang": 1.27, "bond_order": 0.41}, {"atoms": "O9–H23", "length_ang": 1.26, "bond_order": 0.38}]}, {"point": "intermediate 3", "what": "an adduct", "molecules": "B₂H₇NO₂F⁺ + 4 H₂O", "free_energy_at_25_C_kJ_per_mol": {"ωB97M-V": 32.8, "PBE0-D3(BJ)": 39.4, "r²SCAN-D4": 38.6, "LC-ωPBE-D3(BJ)": 34.5, "CCSD(T)": 29.0, "ωB97M-V in C-PCM": 40.8}, "energy_without_thermal_terms_by_ωB97M-V_kJ_per_mol": -27.5, "centre": "B3", "centre's_charge": 0.98, "centre's_neighbours": [{"atoms": "B3–N2", "group": "NH₂(B), which leaves", "length_ang": 1.684, "bond_order": 0.53, "charge": -0.77, "hydrogen_bonds_accepted": 0}, {"atoms": "B3–O4", "group": "OH", "length_ang": 1.396, "bond_order": 0.95, "charge": -0.79, "hydrogen_bonds_accepted": 0, "angle_from_the_leaving_atom": 111}, {"atoms": "B3–O5", "group": "OH₂", "length_ang": 1.497, "bond_order": 0.68, "charge": -0.63, "hydrogen_bonds_accepted": 0, "angle_from_the_leaving_atom": 107}, {"atoms": "B3–F6", "group": "F", "length_ang": 1.398, "bond_order": 0.76, "charge": -0.49, "hydrogen_bonds_accepted": 0, "angle_from_the_leaving_atom": 104}]}, {"point": "saddle 4", "what": "Between the two ends of its descents, B3–N2 breaks and H18 moves from O5 to O10.", "unstable_mode_per_cm": "324i", "that_mode_mostly_changes": ["N2–B3"], "free_energy_at_25_C_kJ_per_mol": {"ωB97M-V": 33.5, "PBE0-D3(BJ)": 39.2, "r²SCAN-D4": 34.3, "LC-ωPBE-D3(BJ)": 40.0, "CCSD(T)": 34.2, "ωB97M-V in C-PCM": 34.3}, "energy_without_thermal_terms_by_ωB97M-V_kJ_per_mol": -19.6, "centre": "B3", "centre's_charge": 1.01, "centre's_neighbours": [{"atoms": "B3–N2", "group": "NH₂(B), which leaves", "length_ang": 2.042, "bond_order": 0.27, "charge": -0.77, "hydrogen_bonds_accepted": 0}, {"atoms": "B3–O4", "group": "OH", "length_ang": 1.363, "bond_order": 1.03, "charge": -0.76, "hydrogen_bonds_accepted": 0, "angle_from_the_leaving_atom": 105}, {"atoms": "B3–O5", "group": "OH₂", "length_ang": 1.435, "bond_order": 0.77, "charge": -0.63, "hydrogen_bonds_accepted": 0, "angle_from_the_leaving_atom": 103}, {"atoms": "B3–F6", "group": "F", "length_ang": 1.369, "bond_order": 0.81, "charge": -0.46, "hydrogen_bonds_accepted": 0, "angle_from_the_leaving_atom": 96}], "other_changing_bonds": [{"atoms": "O5–H18", "length_ang": 1.065, "bond_order": 0.57}, {"atoms": "O10–H18", "length_ang": 1.418, "bond_order": 0.25}]}, {"point": "the products' complex", "molecules": "BH₂O₂F + BH₄N + H₃O⁺ + 3 H₂O", "free_energy_at_25_C_kJ_per_mol": {"ωB97M-V": -9.1, "PBE0-D3(BJ)": -3.3, "r²SCAN-D4": -6.0, "LC-ωPBE-D3(BJ)": 0.7, "CCSD(T)": -9.7, "ωB97M-V in C-PCM": -9.0}, "energy_without_thermal_terms_by_ωB97M-V_kJ_per_mol": -67.2, "centre": "B3", "centre's_charge": 1.07, "centre's_neighbours": [{"atoms": "B3–N2", "group": "NH₂(B), which leaves", "length_ang": 3.206, "bond_order": 0, "charge": -0.77, "hydrogen_bonds_accepted": 0}, {"atoms": "B3–O4", "group": "OH", "length_ang": 1.342, "bond_order": 1.07, "charge": -0.74, "hydrogen_bonds_accepted": 0}, {"atoms": "B3–O5", "group": "OH", "length_ang": 1.371, "bond_order": 0.96, "charge": -0.71, "hydrogen_bonds_accepted": 1}, {"atoms": "B3–F6", "group": "F", "length_ang": 1.352, "bond_order": 0.84, "charge": -0.45, "hydrogen_bonds_accepted": 0}]}], "barrier": {"at_25_C_kJ_per_mol": {"ωB97M-V": 59.5, "PBE0-D3(BJ)": 62.6, "r²SCAN-D4": 56.9, "LC-ωPBE-D3(BJ)": 64.3, "CCSD(T)": 65.3, "ωB97M-V in C-PCM": 63.7}, "range_over_the_methods_kJ_per_mol": 8.4, "that_range_as_percent_of_ωB97M-V's_barrier": 14, "by_ωB97M-V_it_runs": "from the separate reactants to saddle 1", "its_parts_by_ωB97M-V_kJ_per_mol": {"energy_in_a_vacuum": -16.5, "the_continuum": 16.7, "zero_point_energy": 7.5, "thermal_enthalpy": -0.2, "minus_T_times_entropy": 52.1}, "the_same_rise_by_the_structures'_B3LYP-D4_kJ_per_mol": 61.8}, "rates": [{"celsius": 25, "barrier_by_ωB97M-V_kJ_per_mol": 59.5, "log10_of_the_rate_per_second_with_1_mol_per_L_of_etchant_with_its_parts_together": {"ωB97M-V": 2.4, "PBE0-D3(BJ)": 1.8, "r²SCAN-D4": 2.8, "LC-ωPBE-D3(BJ)": 1.5, "CCSD(T)": 1.3, "ωB97M-V in C-PCM": 1.6}}, {"celsius": 80, "barrier_by_ωB97M-V_kJ_per_mol": 69.6, "log10_of_the_rate_per_second_with_1_mol_per_L_of_etchant_with_its_parts_together": {"ωB97M-V": 2.6, "PBE0-D3(BJ)": 2.1, "r²SCAN-D4": 3.0, "LC-ωPBE-D3(BJ)": 1.9, "CCSD(T)": 1.7, "ωB97M-V in C-PCM": 2.0}}], "another_path": {"mechanism": "associative: the centre takes a new group, and the bond breaks afterwards", "points": ["the reactants' complex", {"point": "saddle 5", "what": "Between the two ends of its descents, B3–F6 forms, H16 moves from F6 to O9 and H19 moves from O7 to O4.", "unstable_mode_per_cm": "377i", "that_mode_mostly_changes": ["F6–H16", "B3–F6", "O9–H16"], "free_energy_at_25_C_kJ_per_mol": {"ωB97M-V": 61.1, "PBE0-D3(BJ)": 64.7, "r²SCAN-D4": 58.7, "LC-ωPBE-D3(BJ)": 67.8, "CCSD(T)": 67.9, "ωB97M-V in C-PCM": 70.2}, "energy_without_thermal_terms_by_ωB97M-V_kJ_per_mol": -3.5, "centre": "B3", "centre's_charge": 0.91, "centre's_neighbours": [{"atoms": "B3–N2", "group": "NH(B), which leaves", "length_ang": 1.472, "bond_order": 0.88, "charge": -0.82, "hydrogen_bonds_accepted": 0}, {"atoms": "B3–O4", "group": "OH", "length_ang": 1.414, "bond_order": 0.89, "charge": -0.69, "hydrogen_bonds_accepted": 1, "angle_from_the_leaving_atom": 119}, {"atoms": "B3–O5", "group": "OH", "length_ang": 1.397, "bond_order": 0.93, "charge": -0.71, "hydrogen_bonds_accepted": 1, "angle_from_the_leaving_atom": 120}, {"atoms": "B3–F6", "group": "F", "length_ang": 1.909, "bond_order": 0.29, "charge": -0.55, "hydrogen_bonds_accepted": 1, "angle_from_the_leaving_atom": 99}], "other_changing_bonds": [{"atoms": "O4–H19", "length_ang": 1.523, "bond_order": 0.18}, {"atoms": "F6–H16", "length_ang": 1.205, "bond_order": 0.35}, {"atoms": "O7–H19", "length_ang": 1.033, "bond_order": 0.64}, {"atoms": "O9–H16", "length_ang": 1.152, "bond_order": 0.47}]}, "intermediate 2", "saddle 3", "intermediate 3", "saddle 4", "the products' complex"], "barrier_at_25_C_kJ_per_mol": {"ωB97M-V": 61.1, "PBE0-D3(BJ)": 64.7, "r²SCAN-D4": 58.7, "LC-ωPBE-D3(BJ)": 67.8, "CCSD(T)": 67.9, "ωB97M-V in C-PCM": 70.2}}, "other_minima": [{"point": "intermediate 4", "what": "an adduct", "molecules": "B₂H₇NO₂F⁺ + 4 H₂O", "free_energy_at_25_C_kJ_per_mol": {"ωB97M-V": 11.2, "PBE0-D3(BJ)": 16.8, "r²SCAN-D4": 15.3, "LC-ωPBE-D3(BJ)": 14.9, "CCSD(T)": 9.5, "ωB97M-V in C-PCM": 11.8}, "energy_without_thermal_terms_by_ωB97M-V_kJ_per_mol": -53.3, "centre": "B3", "centre's_charge": 0.95, "centre's_neighbours": [{"atoms": "B3–N2", "group": "NH(B), which leaves", "length_ang": 1.491, "bond_order": 0.84, "charge": -0.82, "hydrogen_bonds_accepted": 0}, {"atoms": "B3–O4", "group": "OH₂", "length_ang": 1.505, "bond_order": 0.67, "charge": -0.6, "hydrogen_bonds_accepted": 0, "angle_from_the_leaving_atom": 111}, {"atoms": "B3–O5", "group": "OH₂", "length_ang": 1.522, "bond_order": 0.65, "charge": -0.61, "hydrogen_bonds_accepted": 0, "angle_from_the_leaving_atom": 109}, {"atoms": "B3–F6", "group": "F", "length_ang": 1.406, "bond_order": 0.76, "charge": -0.49, "hydrogen_bonds_accepted": 0, "angle_from_the_leaving_atom": 115}]}], "net_reaction": {"about": "That bond's reaction with the neutral reagent, between separate molecules in the continuum with no explicit water, each at 1 mol/L but for water, which is pure. Against eight measured equilibria, ωB97M-V's net reactions are 28 kJ/mol (109%) too favourable for the four in which HF replaces a borate's OH, and 6 (47%) off on average for the rest. Against the NBS tables (Wagman et al., J. Phys. Chem. Ref. Data 11, Suppl. 2, 1982), ωB97M-V in SMD hydrates a lone HF 14 kJ/mol (43%) too weakly, and a water 4 kJ/mol (16%) too strongly, which by itself makes the side with HF too high.", "smiles": "BNB(O)O + F >> BN + OB(O)F", "free_energy_at_25_C_kJ_per_mol": {"ωB97M-V": -60.4, "PBE0-D3(BJ)": -58.0, "r²SCAN-D4": -64.5, "LC-ωPBE-D3(BJ)": -58.8, "CCSD(T)": -57.8, "ωB97M-V in C-PCM": -61.8}, "energy_without_thermal_terms_by_ωB97M-V_kJ_per_mol": -54.2}, "other_saddles_or_held_points": {"about": "These are the structures' own B3LYP-D4 energies, with no thermal terms, above the reactants' complex. None is on the paths above.", "list": [{"between": ["intermediate 4", "intermediate 2"], "is_a_saddle": true, "energy_kJ_per_mol": 9.8, "changing_bonds_ang": ["O–H 1.23", "O–H 1.19"]}, {"between": ["the products' complex", "an adduct"], "is_a_saddle": true, "energy_kJ_per_mol": 18.0, "changing_bonds_ang": ["N–B 2.02"]}, {"between": ["intermediate 2", "an adduct"], "is_a_saddle": true, "energy_kJ_per_mol": 41.4, "changing_bonds_ang": ["N–H 1.26", "O–H 1.09", "O–H 1.38", "O–H 1.28"]}, {"between": ["intermediate 4", "intermediate 3"], "is_a_saddle": true, "energy_kJ_per_mol": 45.7, "changing_bonds_ang": ["N–H 1.31", "O–H 1.62", "O–H 1.22"]}, {"between": ["intermediate 1", "an adduct"], "is_a_saddle": true, "energy_kJ_per_mol": 50.1, "changing_bonds_ang": ["N–H 1.36", "O–H 1.18"]}]}, "starts_in_the_search": 8905, "series": ["B(OH)₂ bound to a bridge, in which what changes is the group that leaves", "B(OH)₂–NHBH₂ with each etchant"], "structures_ang": {"the separate cluster": ["B -0.604 -0.347 1.533", "N -0.762 0.022 0.189", "B 0.269 0.190 -0.817", "O 1.601 -0.003 -0.561", "O -0.127 0.558 -2.077", "H 0.505 -0.570 1.964", "H -1.569 -0.442 2.252", "H -1.710 0.199 -0.141", "H 1.787 -0.260 0.355", "H 0.612 0.653 -2.698"], "the reactants' complex": ["B 0.212 3.441 2.716", "N 1.048 2.699 1.863", "B 0.704 1.524 1.098", "O -0.559 0.978 1.128", "O 1.607 0.874 0.296", "F 0.560 -0.904 -3.359", "O -0.099 -3.112 0.080", "O -1.712 -1.052 -0.061", "O -1.956 -0.495 -2.509", "O 1.598 -1.388 -1.266", "H -0.939 3.103 2.865", "H 0.646 4.407 3.294", "H 2.012 3.017 1.765", "H -1.184 1.452 1.701", "H 2.495 1.261 0.276", "H 1.022 -1.116 -2.441", "H -1.125 -1.870 0.024", "H 0.155 -3.393 0.975", "H -0.405 -3.916 -0.371", "H -1.075 -0.651 -2.927", "H -1.236 -0.281 0.380", "H -1.823 -0.834 -1.077", "H -2.572 -1.093 -2.962", "H 1.063 -2.068 -0.794", "H 1.564 -0.584 -0.694"], "saddle 1": ["B 1.852 -2.736 1.380", "N 1.644 -1.415 1.773", "B 0.544 -0.509 1.387", "O -0.549 -1.050 0.674", "O 0.159 0.529 2.253", "F 1.364 0.495 0.063", "O -2.153 0.600 -0.454", "O -1.228 0.977 -2.903", "O 1.021 -0.214 -2.151", "O -1.428 2.444 1.122", "H 2.811 -3.351 1.785", "H 1.067 -3.272 0.627", "H 2.336 -1.003 2.398", "H -0.336 -1.881 0.224", "H 0.869 0.833 2.836", "H 1.199 0.137 -1.059", "H -1.943 1.432 0.132", "H -1.848 0.783 -1.394", "H -1.539 -0.125 -0.067", "H -1.738 0.541 -3.607", "H -1.138 1.905 -3.181", "H 1.774 0.048 -2.708", "H 0.207 0.245 -2.513", "H -2.115 2.737 1.742", "H -0.831 1.847 1.641"], "intermediate 1": ["B 0.266 -2.085 2.423", "N -0.242 -1.089 1.600", "B 0.315 -0.495 0.329", "O 1.699 -0.902 0.069", "O 0.259 0.998 0.315", "F -0.514 -0.874 -0.806", "O -2.059 1.916 0.438", "O 1.208 1.909 -2.119", "O -3.148 -0.124 -0.575", "O 2.561 -0.230 -2.139", "H -0.353 -2.454 3.398", "H 1.337 -2.599 2.171", "H -1.153 -0.707 1.855", "H 1.897 -1.799 0.379", "H 0.821 1.379 1.009", "H -3.668 -0.665 0.041", "H -1.054 1.569 0.434", "H -2.327 2.072 1.361", "H 0.770 1.700 -1.257", "H 2.057 0.674 -2.246", "H 0.495 1.933 -2.776", "H -2.615 1.113 0.070", "H -2.305 -0.609 -0.705", "H 2.239 -0.589 -1.170", "H 3.515 -0.040 -2.101"], "saddle 2": ["B 0.284 -2.059 2.459", "N -0.274 -1.135 1.585", "B 0.293 -0.531 0.328", "O 1.681 -0.885 0.082", "O 0.223 0.991 0.337", "F -0.523 -0.877 -0.813", "O -2.003 1.912 0.536", "O 1.191 1.897 -2.170", "O -3.184 -0.080 -0.656", "O 2.550 -0.233 -2.147", "H -0.340 -2.453 3.419", "H 1.405 -2.483 2.264", "H -1.224 -0.826 1.791", "H 1.938 -1.732 0.478", "H 0.805 1.374 1.014", "H -3.742 -0.645 -0.098", "H -0.892 1.474 0.476", "H -2.264 1.998 1.469", "H 0.736 1.726 -1.315", "H 2.038 0.669 -2.261", "H 0.490 1.908 -2.841", "H -2.585 1.186 0.132", "H -2.346 -0.573 -0.766", "H 2.240 -0.584 -1.188", "H 3.504 -0.039 -2.114"], "intermediate 2": ["B -1.106 -3.016 0.805", "N -0.754 -2.501 -0.436", "B -0.883 -1.101 -0.957", "O -1.683 -0.229 -0.119", "O 0.570 -0.510 -1.083", "F -1.347 -1.041 -2.291", "O 0.596 1.994 -2.072", "O 0.650 2.080 2.036", "O 1.734 -0.353 1.280", "O -0.962 2.187 0.068", "H -1.611 -2.294 1.641", "H -0.918 -4.182 1.068", "H -0.321 -3.145 -1.099", "H -1.860 -0.622 0.750", "H 1.049 -0.456 -0.199", "H -0.398 2.289 -0.754", "H 0.613 0.393 -1.507", "H 1.456 2.447 -2.079", "H 0.212 2.141 -2.952", "H 1.322 2.780 2.052", "H 1.138 1.243 1.849", "H -1.306 1.204 0.017", "H 2.702 -0.442 1.268", "H 1.418 -1.079 1.844", "H -0.309 2.213 0.871"], "saddle 3": ["B -0.741 -2.635 -0.765", "N -0.091 -1.522 -0.117", "B -0.362 -1.167 1.392", "O 0.165 0.235 1.677", "O -1.735 -1.142 1.743", "F 0.439 -2.032 2.184", "O 2.379 0.864 0.585", "O 1.595 1.531 -1.989", "O -0.839 0.541 -1.373", "O -1.543 2.058 0.799", "H -0.181 -3.214 -1.660", "H -1.860 -2.935 -0.433", "H 0.911 -1.482 -0.334", "H 1.079 0.468 1.257", "H -2.214 -1.925 1.440", "H 0.018 0.950 -1.674", "H -1.278 2.991 0.837", "H 3.011 0.128 0.560", "H 2.186 1.081 -0.359", "H 1.651 2.481 -2.180", "H 2.042 1.095 -2.733", "H -0.480 0.960 1.423", "H -0.511 -0.511 -0.762", "H -2.439 2.022 1.173", "H -1.202 1.159 -0.691"], "intermediate 3": ["B 0.317 -0.690 -1.486", "N -0.964 -0.202 -0.948", "B -1.142 -0.259 0.726", "O -1.241 -1.575 1.181", "O 0.000 0.502 1.323", "F -2.310 0.471 0.964", "O -1.267 2.605 -1.728", "O 0.335 2.867 0.460", "O 2.190 -0.784 1.419", "O 1.027 -3.181 0.831", "H 1.217 0.096 -1.591", "H 0.421 -1.849 -1.773", "H -1.127 0.790 -1.211", "H -0.451 -2.142 1.053", "H 0.910 0.012 1.368", "H -0.897 2.847 -2.592", "H -2.149 3.010 -1.706", "H 0.140 1.476 1.003", "H -1.758 -0.760 -1.282", "H -0.251 2.905 -0.337", "H -0.002 3.544 1.068", "H 1.905 -1.700 1.178", "H 2.802 -0.507 0.719", "H 1.163 -3.935 1.427", "H 1.133 -3.538 -0.066"], "saddle 4": ["B 0.034 -0.807 1.656", "N 1.174 -0.186 1.062", "B 0.965 -0.112 -0.968", "O 1.151 -1.398 -1.382", "O -0.314 0.517 -1.131", "F 2.000 0.755 -1.192", "O -0.892 -3.198 -0.928", "O 1.406 2.770 1.637", "O -2.358 -0.914 -0.963", "O -0.645 2.757 -0.116", "H 0.003 -2.006 1.760", "H -0.895 -0.118 1.988", "H 2.051 -0.707 1.072", "H 0.404 -2.024 -1.239", "H -1.188 -0.069 -1.080", "H -1.027 -3.900 -1.585", "H -0.819 -3.652 -0.073", "H -0.460 1.487 -0.719", "H 1.325 0.811 1.265", "H 1.222 3.098 2.532", "H 2.209 3.238 1.358", "H -1.976 -1.827 -0.969", "H -2.927 -0.857 -1.747", "H -0.548 3.472 -0.766", "H 0.102 2.869 0.530"], "the products' complex": ["B 0.632 -0.953 -2.416", "N 0.020 -1.696 -1.417", "B 2.314 -0.857 0.659", "O 2.336 0.413 0.225", "O 1.449 -1.330 1.611", "F 3.232 -1.709 0.148", "O -1.486 1.748 -1.074", "O -0.701 0.071 2.209", "O 0.295 2.080 0.961", "O -2.375 -0.405 0.372", "H 1.583 -1.409 -3.007", "H 0.212 0.148 -2.694", "H -0.781 -1.373 -0.879", "H -1.438 -0.183 1.518", "H 1.544 -2.273 1.820", "H 0.064 -0.563 2.067", "H 0.331 -2.627 -1.153", "H 1.627 1.018 0.554", "H -1.018 1.380 -1.845", "H -0.338 0.960 1.860", "H -0.329 2.140 0.194", "H -2.052 2.453 -1.427", "H 0.426 2.980 1.299", "H -3.315 -0.403 0.612", "H -2.231 0.390 -0.198"], "saddle 5": ["B 2.193 -2.237 2.479", "N 1.467 -2.176 1.290", "B 0.480 -1.162 0.883", "O -0.512 -1.517 -0.060", "O 0.032 -0.214 1.806", "F 1.597 -0.095 -0.239", "O -2.156 0.216 -0.957", "O -0.949 1.177 -3.089", "O 0.684 1.921 -1.049", "O -1.277 1.910 0.781", "H 2.979 -3.137 2.668", "H 2.034 -1.385 3.326", "H 1.642 -2.906 0.601", "H -0.250 -2.217 -0.675", "H 0.638 -0.104 2.553", "H 1.135 0.934 -0.665", "H -1.993 0.964 -0.288", "H -1.786 0.547 -1.835", "H -1.520 -0.532 -0.636", "H -0.621 0.532 -3.738", "H -1.406 1.862 -3.606", "H -0.015 2.154 -0.380", "H 0.182 1.714 -1.882", "H -1.742 2.528 1.367", "H -0.837 1.222 1.345"], "intermediate 4": ["B -1.539 -2.095 1.710", "N -0.811 -2.019 0.525", "B -0.674 -0.914 -0.467", "O -1.132 0.397 0.113", "O 0.786 -0.803 -0.884", "F -1.387 -1.087 -1.666", "O 1.172 0.969 -2.800", "O 0.134 1.061 2.315", "O 2.274 -0.216 1.097", "O -0.867 2.323 -1.517", "H -2.165 -1.140 2.108", "H -1.544 -3.125 2.346", "H -0.315 -2.865 0.245", "H -0.687 0.668 0.977", "H 1.429 -0.601 -0.101", "H -0.167 1.965 -2.111", "H 0.964 -0.147 -1.628", "H 2.050 1.386 -2.809", "H 1.036 0.632 -3.701", "H -0.258 0.693 3.124", "H 0.222 2.015 2.478", "H -1.073 1.196 -0.545", "H 2.579 -0.993 1.591", "H 1.616 0.228 1.680", "H -1.643 2.470 -2.081"]}, "run_times": ["search by a learned potential (OrbMol-v2) plus a model of solvation (25 atoms): 622 s on 32 vCPUs (AMD EPYC).", "convergence of saddles, with the descents to their ends, by B3LYP-D4 in C-PCM water, in PySCF, 11 runs (25 atoms): 288 to 1,259 s each on 8 vCPUs (AMD EPYC).", "relaxation of the lowest candidates by B3LYP-D4 in C-PCM water, in PySCF, 6 runs (25 atoms): 261 to 472 s each on 8 vCPUs (AMD EPYC).", "vibrations by B3LYP-D4 in C-PCM water, in PySCF, 11 runs (25 atoms): 407 to 848 s each on 16 vCPUs (AMD EPYC, Intel Xeon).", "def2-TZVPD single points in PySCF, in four functionals in SMD water, and in ωB97M-V also in C-PCM and a vacuum, 20 runs (2 to 25 atoms): 11 to 683 s each on 4 vCPUs (AMD EPYC, Intel Xeon).", "search by a learned potential (OrbMol-v2) plus a model of solvation, 4 runs (2 to 10 atoms): 11 to 325 s each on 4 vCPUs (AMD EPYC, Intel Xeon).", "relaxation of the lowest candidates by B3LYP-D4 in C-PCM water, in PySCF, 5 runs (2 to 15 atoms): 12 to 165 s each on 4 vCPUs (AMD EPYC, Intel Xeon).", "vibrations by B3LYP-D4 in C-PCM water, in PySCF, 5 runs (2 to 15 atoms): 7 to 311 s each on 4 vCPUs (AMD EPYC).", "search by a learned potential (OrbMol-v2) plus a model of solvation (15 atoms): 392 s on 16 vCPUs (AMD EPYC)."]}